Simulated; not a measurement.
{"formula": "LaYAuSi3", "space_group": "Fmmm", "property": "Mössbauer parameters", "of": {"nucleus": "197Au"}, "method": {"name": "r²SCAN", "program": "dft", "known_error": "Those of linear gold(I) were 11 to 38% too small, and those of square-planar gold(III) up to 1.9 mm/s off, most of all where the measured one is near zero."}, "notes": ["Spin–orbit coupling is left out, which can move the gradients at and beside Au. In our tests it moved some heavy elements' by next to nothing, and Bi's in Bi₂Se₃ by over half.", "The line was fitted to shifts from −1.47 to +2.45 mm/s, so one outside that range may be further off."], "values": {"sites": {"Au": {"isomer_shift_mm_per_s": null, "quadrupole_splitting_mm_per_s": 1.04, "Vzz_1e21_V_per_m2": 9.71, "asymmetry": 0.25, "Vzz_axis": "along b"}}}, "structure": {"cell": {"a": 8.207, "b": 8.654, "c": 14.314}, "sites": [["La", "8h", 0, 0.2445, 0], ["Y", "8f", 0.25, 0.25, 0.25], ["Au", "8i", 0, 0, 0.33], ["Si", "8i", 0, 0, 0.1642], ["Si", "16n", 0.2477, 0, 0.0831]], "relaxed_in": "r²SCAN", "starting_structure": "a calculated one from the Open Quantum Materials Database"}, "ground_state": {"method": "r²SCAN", "program": "dft", "energy_above_hull_meV_per_atom": 8, "magnetic_order": "none"}, "notes_on_the_results": {"notes": ["The parameters are for atoms at rest. Velocities are for the γ ray of 77.3 keV. The splitting has the sign of eQVzz, for the ground level's tabulated quadrupole moment Q of +547 mb (Stone, IAEA, INDC(NDS)-0833, 2021).", "At Au the isomer shift comes out as +4.29 mm/s.", "By Löwdin's projections in the DFT code, Au's d orbitals hold 9.51 electrons, and dxy + dx²−y² − (dxz + dyz)/2 − dz² is −0.09, with z along the axis of Vzz. These counts move charge from anions to cations, so they compare only between sites with like neighbours, and to about 0.03 electron. A positive imbalance makes Vzz more positive, but uneven p orbitals, which aren't counted, often outweigh it.", "The isomer shift is against a source in Pt, from the density at the nucleus by a straight line that is fitted to the measured shifts of 12 sites. It misses those by nearly a fifth of their range, so the shift isn't given as a value."]}, "run_times": {"this_property": ["r²SCAN single point with electric field gradients (12 atoms, 864 k-points): 49 s on 4 vCPUs (Intel Xeon).", "r²SCAN single point with electric field gradients on a coarser k-mesh as a check (12 atoms, 360 k-points): 22 s on 4 vCPUs (Intel Xeon).", "r²SCAN single point (12 atoms, 360 k-points): 11 s on 16 vCPUs (AMD EPYC).", "Together these used 7.7 vCPU-minutes."]}}